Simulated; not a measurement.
{"formula": "Y5Ga2Bi2", "space_group": "Cmce", "property": "Bader charges", "method": {"name": "r²SCAN+rVV10, with Bader's analysis of the density", "program": "our DFT code", "known_error": "In our tests on over 100 crystals, our DFT code's and VASP's mean charges of an element differed by 0.01 e in the median, and by about 0.3 e at most, in perchlorates, where our DFT code's match a calculation with all the electrons."}, "notes": ["Sites are numbered by element in the order of the structure's list, and are given only where an element's atoms differ by 0.05 e or more.", "A Bader charge is not an oxidation state: in a salt it's usually smaller, and in an alloy it also counts how the atoms share the space.", "Our own script averages the atoms' charges, and gives any maximum of the density on a bond between two like atoms of a non-metal or metalloid to those atoms.", "Electrons between the atoms, as in an electride, count as an atom's unless the density has a maximum there.", "The values leave out spin–orbit coupling."], "caution": "The crystal's structure or ground state is in some doubt; see the notes after the results.", "structure": {"cell": {"a": 15.442, "b": 7.972, "c": 7.979}, "sites": [["Y", "4a", 0, 0, 0], ["Y", "16g", 0.1265, 0.1688, 0.3319], ["Ga", "8f", 0, 0.1253, 0.6243], ["Bi", "8d", 0.207, 0, 0]], "relaxed_in": "r²SCAN+rVV10", "starting_structure": "a calculated one from the Alexandria database"}, "values": {"mean_charges_e": {"Y": 1.55, "Ga": -2.07, "Bi": -1.81}, "charges_of_unlike_sites_e": {"Y1": 1.47, "Y2": 1.57}, "mean_basin_volumes_Å3": {"Y": 18.0, "Ga": 33.4, "Bi": 44.3}}, "ground_state": {"method": "r²SCAN+rVV10", "program": "our DFT code", "energy_above_hull_meV_per_atom": 0, "magnetic_order": "ferromagnetic", "kind_of_order_is_decided_in_this_method": false}, "notes_on_the_results": {"notes": ["The remaining notes are on the crystal's structure and ground state.", "The magnetic order is undecided, since a rougher run with opposed spins, which are slight within the atomic spheres, ended near or below parallel spins and wasn't followed up. DFT often gives a metal weak moments that the real one lacks, so this one's may not be real."]}, "run_times": {"this_property": ["Our DFT code, r²SCAN+rVV10 single point with Bader charges (18 atoms, 200 k-points, spin-polarised): 87 s on 16 vCPUs (AMD EPYC)."]}}